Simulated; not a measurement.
{"material": "In on GaN(0001)", "family": "contacts to nitride semiconductors", "design": {"semiconductor": "GaN", "face": "(0001)", "contact": "In"}, "name": "In on GaN(0001)", "semiconductor": "GaN", "semiconductor_face": "(0001)", "contact": "In", "contact_structure": "body-centred tetragonal", "contact_space_group": "I4/mmm", "spin": "none, so any magnetic order is left out", "terminating_element": null, "segregated_element": null, "method": "Periodic cells of alternating semiconductor and contact, each with two interfaces and its own orientation of the contact, which takes the strain. The learned potential PET-MAD chose each cell's endings and arrangement. Our DFT code then relaxed all but the semiconductor's middle in r²SCAN (PAW, 480 eV). A barrier joins r²SCAN's Fermi level to the bulk's HSE06 band edges through the electrostatic potential in that middle, with spin–orbit coupling in the valence edge. It is the named face's, and the interface energy is the mean of that face's and the opposite one's. The interface energy is against the bulk semiconductor and the strained contact, whose strain energy is the learned potential's, at the chemical potentials given, and against the pure element for any added atoms. A relaxation has settled once its forces are under 0.12 eV/Å and the next step promises under 0.03 eV, or once they are under 0.35 eV/Å and two steps have gained under 0.03 eV.", "check_against_measurements": {"summary": "This method failed its comparison with measurements on such contacts. Against published electron barriers of 13 contacts on GaN and AlN, it was 1.16 eV off (root mean square), though studies of n-type and p-type layers differ by more than that among themselves. Within one study, the difference between two contacts was 1.00 eV off, which is worse than the 0.42 eV of predicting none. AlGaN₂, BN, most compounds and interface energies are unchecked. That comparison came before the search was made to favour stoichiometric faces, and a rerun of most of its cases was still worse than predicting none. The calculated gaps of GaN and AlN are 3.15 and 5.61 eV, against a measured 3.43 (Liu et al., MRS Proceedings) and 6.02 (Physical Review B 82, 075208, 2010). So these values are this method's, and aren't known to be a real contact's.", "properties": {}}, "notes": ["on this polar face the barrier is rough, as the potential's slope in the semiconductor's middle is followed in a straight line to the face", "every interface is clean and at 0 K; the search lets the outer 3 to 4 Å of each crystal mix, which for a reactive metal can take up most or all of the contact, as that may be only 11 Å thick", "the search is short and can miss the lowest arrangement, and the barriers have no image lowering or band bending", "the k-mesh is shifted to leave out the zone's centre, so states at a band's very edge aren't sampled; a negative barrier means that the Fermi level lies in the band, and its size is rough", "VASP supplied the band edges' small steps from the k-mesh to the true extrema, and the spin–orbit shift", "the search could add or remove outer atoms, so the element that meets the contact needn't be the one that usually ends this face"], "caution": "Some of these results are doubtful; see the notes after them.", "electron_barrier_eV": 1.01, "hole_barrier_eV": 2.14, "hse06_band_gap_eV": 3.15, "interface_energy_J_per_m2": 1.0, "values_are": "means over the cells", "cells_without_a_result": 0, "barrier_standard_error_eV": 0.16, "barrier_standard_error_is": "from the 0.27 eV by which such a contact's cells usually scatter", "chemical_potentials_against_the_elements_eV": {"Ga": -0.65, "N": -0.65, "In": 0.0}, "cells": [{"contact_face": "(101)", "contact_strains_percent": [7.0, -2.7], "area_angstrom2": 70.4, "formula": "Ga72In44N72", "electron_barrier_eV": 0.97, "hole_barrier_eV": 2.19, "interface_energy_J_per_m2": 0.97, "rough_electron_barrier_at_the_opposite_face_eV": 1.73, "k_mesh": [4, 2, 1], "largest_force_eV_per_angstrom": 0.039, "relaxation_settled": true, "thickest_mixed_layer_angstrom": 0.0, "contact_atoms": 44, "contact_atoms_over_3.6_angstrom_from_the_semiconductors": 28, "structure_from_the_learned_potential": {"lattice_angstrom": [[-6.377, 0.0, 0.0], [3.188, -11.045, 0.0], [1.323, -2.275, 39.993]], "species": ["In", "In", "In", "In", "In", "In", "In", "In", "In", "In", "In", "In", "In", "In", "In", "N", "N", "N", "N", "N", "N", "N", "N", "Ga", "Ga", "Ga", "Ga", "Ga", "Ga", "Ga", "Ga", "N", "N", "N", "N", "N", "N", "N", "N", "Ga", "Ga", "Ga", "Ga", "Ga", "Ga", "Ga", "Ga", "N", "N", "N", "N", "N", "N", "N", "N", "Ga", "Ga", "Ga", "Ga", "Ga", "Ga", "Ga", "Ga", "N", "N", "N", "N", "N", "N", "N", "N", "Ga", "Ga", "Ga", "Ga", "Ga", "Ga", "Ga", "Ga", "N", "N", "N", "N", "N", "N", "N", "N", "Ga", "Ga", "Ga", "Ga", "Ga", "Ga", "Ga", "Ga", "N", "N", "N", "N", "N", "N", "N", "N", "Ga", "Ga", "Ga", "Ga", "Ga", "Ga", "Ga", "Ga", "N", "N", "N", "N", "N", "N", "N", "N", "Ga", "Ga", "Ga", "Ga", "Ga", "Ga", "Ga", "Ga", "N", "N", "N", "N", "N", "N", "N", "N", "Ga", "Ga", "Ga", "Ga", "Ga", "Ga", "Ga", "Ga", "N", "N", "N", "N", "N", "N", "N", "N", "Ga", "Ga", "Ga", "Ga", "Ga", "Ga", "Ga", "Ga", "In", "In", "In", "In", "In", "In", "In", "In", "In", "In", "In", "In", "In", "In", "In", "In", "In", "In", "In", "In", "In", "In", "In", "In", "In", "In", "In", "In", "In"], "cartesian_positions_angstrom": [[0.268, -5.407, -15.984], [-3.01, -0.552, -15.987], [-3.019, -10.175, -15.945], [0.382, -8.498, -15.848], [0.326, -2.281, -15.814], [-2.88, -6.983, -15.834], [-2.925, -3.735, -15.696], [-3.192, -5.547, -12.907], [3.175, -11.027, -12.908], [-1.579, -8.304, -12.918], [-3.197, -0.026, -12.908], [-1.571, -2.746, -12.901], [0.002, -5.516, -12.9], [-4.78, -2.765, -12.891], [1.589, -8.283, -12.891], [-3.185, -11.043, -10.677], [0.003, -11.046, -10.678], [-3.183, -5.523, -10.678], [0.005, -5.521, -10.674], [-1.591, -8.284, -10.677], [-1.59, -2.76, -10.673], [-4.78, -2.761, -10.668], [1.595, -8.283, -10.667], [-1.588, -6.445, -10.057], [-1.59, -0.918, -10.055], [-3.183, -3.682, -10.055], [0.001, -9.205, -10.055], [-4.78, -0.917, -10.054], [-3.183, -9.202, -10.054], [1.599, -6.441, -10.053], [0.003, -3.682, -10.05], [-1.592, -0.919, -8.098], [-3.185, -3.682, -8.098], [0.002, -9.204, -8.098], [1.598, -6.442, -8.098], [-1.591, -6.442, -8.1], [-3.186, -9.203, -8.098], [-4.78, -0.919, -8.098], [0.002, -3.682, -8.096], [1.596, -8.283, -7.464], [-1.592, -2.76, -7.464], [-1.592, -8.282, -7.463], [-3.185, -5.522, -7.463], [-4.78, -2.76, -7.465], [-3.186, -11.043, -7.464], [0.002, -11.044, -7.464], [0.002, -5.522, -7.463], [-1.593, -8.284, -5.509], [-3.187, -5.522, -5.509], [-4.781, -2.761, -5.51], [1.595, -8.284, -5.509], [0.001, -5.522, -5.508], [-1.593, -2.761, -5.51], [0.001, -11.046, -5.51], [0.001, -0.0, -5.51], [-3.187, -9.204, -4.872], [1.596, -6.443, -4.872], [0.002, -3.681, -4.872], [0.002, -9.204, -4.872], [-1.593, -6.442, -4.871], [-3.187, -3.681, -4.871], [-4.781, -0.92, -4.871], [-1.593, -0.92, -4.871], [-3.188, -9.204, -2.917], [1.594, -6.443, -2.917], [0.0, -3.682, -2.917], [0.0, -9.204, -2.917], [-1.594, -6.443, -2.917], [-3.188, -3.682, -2.917], [-4.783, -0.92, -2.917], [-1.594, -0.92, -2.917], [-1.594, -8.284, -2.277], [-3.188, -5.522, -2.277], [-4.783, -2.761, -2.277], [1.594, -8.284, -2.277], [0.0, -5.522, -2.277], [-1.594, -2.761, -2.277], [0.0, -11.045, -2.277], [0.0, 0.0, -2.277], [-1.594, -8.284, -0.32], [-3.188, -5.522, -0.32], [-4.783, -2.761, -0.32], [1.594, -8.284, -0.32], [0.0, -5.522, -0.32], [-1.594, -2.761, -0.32], [0.0, -11.045, -0.32], [0.0, 0.0, -0.32], [-3.188, -9.204, 0.32], [1.594, -6.443, 0.32], [0.0, -3.682, 0.32], [0.0, -9.204, 0.32], [-1.594, -6.443, 0.32], [-3.188, -3.682, 0.32], [-4.783, -0.92, 0.32], [-1.594, -0.92, 0.32], [-3.188, -9.204, 2.277], [1.594, -6.443, 2.277], [0.0, -3.682, 2.277], [0.0, -9.204, 2.277], [-1.594, -6.443, 2.277], [-3.188, -3.682, 2.277], [-4.783, -0.92, 2.277], [-1.594, -0.92, 2.277], [-1.594, -8.284, 2.917], [-3.188, -5.522, 2.917], [-4.783, -2.761, 2.917], [1.594, -8.284, 2.917], [0.0, -5.522, 2.917], [-1.594, -2.761, 2.917], [0.0, -11.045, 2.917], [0.0, 0.0, 2.917], [-1.595, -8.284, 4.88], [-3.19, -5.523, 4.879], [-4.784, -2.762, 4.88], [1.593, -8.284, 4.88], [-0.001, -5.523, 4.879], [-1.596, -2.762, 4.879], [-0.001, -11.046, 4.879], [-0.001, -0.001, 4.88], [-3.189, -9.204, 5.501], [1.593, -6.443, 5.502], [-0.001, -3.682, 5.502], [-0.001, -9.204, 5.502], [-1.595, -6.443, 5.502], [-3.189, -3.682, 5.502], [-4.783, -0.921, 5.501], [-1.595, -0.921, 5.501], [-3.191, -3.683, 7.469], [-0.002, -3.682, 7.469], [-1.597, -0.921, 7.468], [-3.191, -9.205, 7.468], [-1.596, -6.444, 7.469], [-4.784, -0.921, 7.468], [1.592, -6.444, 7.469], [-0.002, -9.206, 7.469], [-4.785, -2.761, 8.086], [-3.19, -5.523, 8.086], [-1.597, -2.761, 8.086], [-0.002, -11.046, 8.085], [-0.002, -5.523, 8.086], [-1.597, -8.284, 8.084], [1.592, -8.283, 8.084], [3.186, -11.046, 8.085], [-1.6, -2.763, 10.057], [-4.787, -2.763, 10.058], [1.59, -8.284, 10.057], [-1.6, -8.285, 10.056], [-0.005, -0.002, 10.056], [-0.004, -5.523, 10.058], [-3.192, -5.526, 10.058], [-0.004, -11.047, 10.059], [-4.787, -0.921, 10.697], [-0.005, -9.204, 10.689], [-1.597, -6.444, 10.698], [-1.598, -0.922, 10.699], [-0.006, -3.678, 10.696], [-3.194, -3.685, 10.698], [1.589, -6.444, 10.7], [-3.194, -9.205, 10.694], [-3.179, -9.216, 13.417], [0.023, -3.74, 13.426], [-3.168, -3.642, 13.431], [0.035, -9.212, 13.429], [-1.567, -0.952, 13.443], [1.624, -6.436, 13.446], [-1.592, -6.471, 13.444], [-4.787, -0.92, 13.441], [-0.028, -7.588, 16.06], [-0.061, -10.864, 16.048], [-0.04, -1.303, 16.072], [-3.226, -6.082, 16.074], [-0.036, -4.459, 16.3], [-3.209, -2.944, 16.315], [-3.21, -9.206, 16.35], [-4.71, -1.367, 18.775], [-1.462, -2.848, 18.863], [-4.67, -4.555, 18.847], [-1.523, -6.048, 18.774], [1.665, -7.651, 18.812], [-1.403, -9.216, 18.786], [1.643, -10.79, 18.741], [-2.96, -1.293, 21.475], [0.297, -2.965, 21.458], [-2.884, -4.489, 21.432], [0.205, -6.09, 21.52], [-2.878, -7.645, 21.462], [0.272, -9.231, 21.448], [-2.904, -10.794, 21.363]]}, "structure_relaxed_in_r2scan": {"lattice_angstrom": [[-6.377, 0.0, 0.0], [3.188, -11.045, 0.0], [1.833, -3.433, 39.801]], "species": ["In", "In", "In", "In", "In", "In", "In", "In", "In", "In", "In", "In", "In", "In", "In", "N", "N", "N", "N", "N", "N", "N", "N", "Ga", "Ga", "Ga", "Ga", "Ga", "Ga", "Ga", "Ga", "N", "N", "N", "N", "N", "N", "N", "N", "Ga", "Ga", "Ga", "Ga", "Ga", "Ga", "Ga", "Ga", "N", "N", "N", "N", "N", "N", "N", "N", "Ga", "Ga", "Ga", "Ga", "Ga", "Ga", "Ga", "Ga", "N", "N", "N", "N", "N", "N", "N", "N", "Ga", "Ga", "Ga", "Ga", "Ga", "Ga", "Ga", "Ga", "N", "N", "N", "N", "N", "N", "N", "N", "Ga", "Ga", "Ga", "Ga", "Ga", "Ga", "Ga", "Ga", "N", "N", "N", "N", "N", "N", "N", "N", "Ga", "Ga", "Ga", "Ga", "Ga", "Ga", "Ga", "Ga", "N", "N", "N", "N", "N", "N", "N", "N", "Ga", "Ga", "Ga", "Ga", "Ga", "Ga", "Ga", "Ga", "N", "N", "N", "N", "N", "N", "N", "N", "Ga", "Ga", "Ga", "Ga", "Ga", "Ga", "Ga", "Ga", "N", "N", "N", "N", "N", "N", "N", "N", "Ga", "Ga", "Ga", "Ga", "Ga", "Ga", "Ga", "Ga", "In", "In", "In", "In", "In", "In", "In", "In", "In", "In", "In", "In", "In", "In", "In", "In", "In", "In", "In", "In", "In", "In", "In", "In", "In", "In", "In", "In", "In"], "cartesian_positions_angstrom": [[0.188, -5.478, -16.002], [-2.937, -0.639, -15.942], [-2.958, -10.279, -15.875], [0.248, -8.58, -15.598], [0.16, -2.398, -15.574], [-2.878, -7.119, -15.644], [-3.085, -3.801, -15.53], [-3.187, -5.558, -12.888], [3.193, -10.991, -12.89], [-1.549, -8.316, -12.896], [-3.183, -0.064, -12.916], [-1.551, -2.767, -12.886], [-0.005, -5.501, -12.914], [-4.749, -2.756, -12.886], [1.646, -8.289, -12.893], [-3.178, -11.05, -10.673], [0.012, -11.052, -10.684], [-3.18, -5.53, -10.677], [0.009, -5.527, -10.68], [-1.583, -8.288, -10.676], [-1.583, -2.768, -10.672], [-4.776, -2.766, -10.672], [1.601, -8.288, -10.676], [-1.58, -6.448, -10.058], [-1.585, -0.924, -10.057], [-3.18, -3.687, -10.056], [0.01, -9.214, -10.06], [-4.771, -0.922, -10.056], [-3.179, -9.206, -10.054], [1.598, -6.447, -10.057], [0.01, -3.69, -10.053], [-1.586, -0.925, -8.094], [-3.181, -3.687, -8.095], [0.007, -9.21, -8.096], [1.601, -6.447, -8.094], [-1.587, -6.448, -8.095], [-3.181, -9.208, -8.094], [-4.774, -0.924, -8.094], [0.008, -3.686, -8.092], [1.6, -8.288, -7.466], [-1.587, -2.766, -7.465], [-1.586, -8.288, -7.466], [-3.181, -5.528, -7.465], [-4.776, -2.765, -7.465], [-3.181, -11.05, -7.465], [0.008, -11.049, -7.464], [0.007, -5.527, -7.464], [-1.59, -8.285, -5.506], [-3.184, -5.524, -5.506], [-4.778, -2.762, -5.506], [1.598, -8.285, -5.506], [0.004, -5.524, -5.505], [-1.59, -2.762, -5.506], [0.004, -11.046, -5.505], [0.004, -0.001, -5.506], [-3.185, -9.205, -4.875], [1.598, -6.444, -4.874], [0.004, -3.682, -4.875], [0.004, -9.205, -4.875], [-1.591, -6.444, -4.874], [-3.185, -3.682, -4.874], [-4.779, -0.921, -4.874], [-1.59, -0.921, -4.874], [-3.188, -9.204, -2.917], [1.594, -6.443, -2.917], [0.0, -3.682, -2.917], [0.0, -9.204, -2.917], [-1.594, -6.443, -2.917], [-3.188, -3.682, -2.917], [-4.783, -0.92, -2.917], [-1.594, -0.92, -2.917], [-1.594, -8.284, -2.277], [-3.188, -5.522, -2.277], [-4.783, -2.761, -2.277], [1.594, -8.284, -2.277], [0.0, -5.522, -2.277], [-1.594, -2.761, -2.277], [0.0, -11.045, -2.277], [0.0, 0.0, -2.277], [-1.594, -8.284, -0.32], [-3.188, -5.522, -0.32], [-4.783, -2.761, -0.32], [1.594, -8.284, -0.32], [0.0, -5.522, -0.32], [-1.594, -2.761, -0.32], [0.0, -11.045, -0.32], [0.0, 0.0, -0.32], [-3.188, -9.204, 0.32], [1.594, -6.443, 0.32], [0.0, -3.682, 0.32], [0.0, -9.204, 0.32], [-1.594, -6.443, 0.32], [-3.188, -3.682, 0.32], [-4.783, -0.92, 0.32], [-1.594, -0.92, 0.32], [-3.188, -9.204, 2.277], [1.594, -6.443, 2.277], [0.0, -3.682, 2.277], [0.0, -9.204, 2.277], [-1.594, -6.443, 2.277], [-3.188, -3.682, 2.277], [-4.783, -0.92, 2.277], [-1.594, -0.92, 2.277], [-1.594, -8.284, 2.917], [-3.188, -5.522, 2.917], [-4.783, -2.761, 2.917], [1.594, -8.284, 2.917], [0.0, -5.522, 2.917], [-1.594, -2.761, 2.917], [0.0, -11.045, 2.917], [0.0, 0.0, 2.917], [-1.596, -8.281, 4.874], [-3.191, -5.52, 4.874], [-4.785, -2.758, 4.874], [1.592, -8.281, 4.874], [-0.002, -5.52, 4.874], [-1.596, -2.758, 4.874], [-0.002, -11.042, 4.874], [-0.002, 0.003, 4.874], [-3.191, -9.201, 5.508], [1.592, -6.44, 5.508], [-0.002, -3.679, 5.508], [-0.003, -9.201, 5.508], [-1.596, -6.44, 5.508], [-3.191, -3.679, 5.507], [-4.785, -0.918, 5.508], [-1.596, -0.918, 5.508], [-3.193, -3.681, 7.464], [-0.004, -3.679, 7.465], [-1.597, -0.918, 7.466], [-3.193, -9.202, 7.466], [-1.598, -6.442, 7.465], [-4.786, -0.918, 7.464], [1.59, -6.441, 7.465], [-0.005, -9.202, 7.466], [-4.786, -2.758, 8.1], [-3.192, -5.521, 8.1], [-1.6, -2.76, 8.098], [-0.004, -11.043, 8.1], [-0.004, -5.52, 8.1], [-1.599, -8.282, 8.102], [1.59, -8.282, 8.1], [3.186, -11.043, 8.101], [-1.601, -2.755, 10.055], [-4.784, -2.749, 10.058], [1.589, -8.274, 10.059], [-1.599, -8.276, 10.062], [-0.001, 0.008, 10.059], [-0.003, -5.51, 10.056], [-3.19, -5.518, 10.057], [-0.002, -11.035, 10.059], [-4.781, -0.908, 10.729], [-0.003, -9.192, 10.719], [-1.593, -6.432, 10.728], [-1.596, -0.913, 10.715], [-0.002, -3.663, 10.72], [-3.193, -3.676, 10.726], [1.591, -6.43, 10.717], [-3.194, -9.193, 10.729], [-3.192, -9.173, 13.438], [-0.018, -3.68, 13.419], [-3.215, -3.637, 13.43], [0.008, -9.18, 13.433], [-1.603, -0.901, 13.44], [1.583, -6.409, 13.449], [-1.594, -6.428, 13.463], [-4.784, -0.903, 13.474], [-0.049, -7.606, 16.067], [0.013, -10.823, 16.04], [-0.07, -1.33, 16.043], [-3.264, -6.023, 16.039], [0.108, -4.498, 16.213], [-3.091, -2.891, 16.271], [-3.287, -9.184, 16.35], [-4.68, -1.271, 18.593], [-1.504, -2.856, 18.882], [-4.694, -4.465, 18.832], [-1.489, -6.013, 18.572], [1.654, -7.581, 18.784], [-1.543, -9.187, 18.821], [1.674, -10.773, 18.726], [-2.892, -1.317, 21.432], [0.352, -2.843, 21.326], [-2.984, -4.487, 21.406], [0.202, -6.049, 21.526], [-2.826, -7.606, 21.349], [0.246, -9.213, 21.322], [-2.906, -10.741, 21.469]]}}, {"contact_face": "(103)", "contact_strains_percent": [1.0, -1.7], "area_angstrom2": 70.4, "formula": "Ga72In36N72", "electron_barrier_eV": 0.96, "hole_barrier_eV": 2.19, "interface_energy_J_per_m2": 1.01, "rough_electron_barrier_at_the_opposite_face_eV": 1.6, "k_mesh": [4, 2, 1], "largest_force_eV_per_angstrom": 0.102, "relaxation_settled": true, "thickest_mixed_layer_angstrom": 0.0, "contact_atoms": 36, "contact_atoms_over_3.6_angstrom_from_the_semiconductors": 20, "structure_from_the_learned_potential": {"lattice_angstrom": [[6.377, 0.0, 0.0], [0.0, 11.045, 0.0], [-0.515, -1.017, 37.213]], "species": ["In", "In", "In", "In", "In", "In", "In", "In", "In", "In", "In", "In", "N", "N", "N", "N", "N", "N", "N", "N", "Ga", "Ga", "Ga", "Ga", "Ga", "Ga", "Ga", "Ga", "N", "N", "N", "N", "N", "N", "N", "N", "Ga", "Ga", "Ga", "Ga", "Ga", "Ga", "Ga", "Ga", "N", "N", "N", "N", "N", "N", "N", "N", "Ga", "Ga", "Ga", "Ga", "Ga", "Ga", "Ga", "Ga", "N", "N", "N", "N", "N", "N", "N", "N", "Ga", "Ga", "Ga", "Ga", "Ga", "Ga", "Ga", "Ga", "N", "N", "N", "N", "N", "N", "N", "N", "Ga", "Ga", "Ga", "Ga", "Ga", "Ga", "Ga", "Ga", "N", "N", "N", "N", "N", "N", "N", "N", "Ga", "Ga", "Ga", "Ga", "Ga", "Ga", "Ga", "Ga", "N", "N", "N", "N", "N", "N", "N", "N", "Ga", "Ga", "Ga", "Ga", "Ga", "Ga", "Ga", "Ga", "N", "N", "N", "N", "N", "N", "N", "N", "Ga", "Ga", "Ga", "Ga", "Ga", "Ga", "Ga", "Ga", "N", "N", "N", "N", "N", "N", "N", "N", "Ga", "Ga", "Ga", "Ga", "Ga", "Ga", "Ga", "Ga", "In", "In", "In", "In", "In", "In", "In", "In", "In", "In", "In", "In", "In", "In", "In", "In", "In", "In", "In", "In", "In", "In", "In", "In"], "cartesian_positions_angstrom": [[1.624, 9.903, -15.471], [4.81, 9.747, -15.608], [3.147, 3.941, -15.448], [-0.009, 3.981, -15.453], [4.787, 2.692, -12.912], [1.594, 2.684, -12.899], [3.21, 0.034, -12.896], [-0.014, 0.034, -12.907], [-0.001, 5.604, -12.888], [3.198, 5.604, -12.894], [4.789, 8.235, -12.896], [1.6, 8.214, -12.898], [4.786, 2.763, -10.682], [1.597, 2.764, -10.675], [3.192, 5.522, -10.673], [0.003, 5.522, -10.67], [3.192, 11.044, -10.67], [6.38, -0.002, -10.677], [4.786, 8.286, -10.668], [1.598, 8.287, -10.672], [4.786, 4.601, -10.056], [1.598, 4.603, -10.055], [0.003, 1.841, -10.052], [3.192, 1.843, -10.05], [1.598, 10.125, -10.053], [4.787, 10.124, -10.05], [0.004, 7.367, -10.045], [3.192, 7.366, -10.046], [1.597, 4.602, -8.099], [4.785, 4.602, -8.1], [6.379, 1.842, -8.098], [3.192, 1.842, -8.097], [1.596, 10.125, -8.097], [0.002, 7.364, -8.093], [4.786, 10.127, -8.095], [3.191, 7.364, -8.094], [3.191, 5.522, -7.462], [0.003, 5.522, -7.462], [1.597, 2.763, -7.461], [4.785, 2.763, -7.46], [0.003, 0.001, -7.46], [3.19, 0.001, -7.461], [4.785, 8.286, -7.459], [1.597, 8.285, -7.459], [0.002, 0.0, -5.508], [3.189, 11.045, -5.508], [1.595, 2.761, -5.509], [6.378, 5.522, -5.509], [4.784, 2.762, -5.508], [3.19, 5.522, -5.509], [1.596, 8.284, -5.507], [4.784, 8.284, -5.507], [4.784, 10.126, -4.869], [1.596, 10.125, -4.869], [6.378, 1.841, -4.869], [4.784, 4.603, -4.869], [3.19, 1.841, -4.869], [1.596, 4.602, -4.87], [6.378, 7.364, -4.869], [3.19, 7.364, -4.869], [4.783, 10.125, -2.917], [1.594, 10.125, -2.917], [6.377, 1.841, -2.917], [4.783, 4.602, -2.917], [3.188, 1.841, -2.917], [1.594, 4.602, -2.917], [6.377, 7.363, -2.917], [3.188, 7.363, -2.917], [0.0, 0.0, -2.277], [3.188, 11.045, -2.277], [1.594, 2.761, -2.277], [6.377, 5.522, -2.277], [4.783, 2.761, -2.277], [3.188, 5.522, -2.277], [1.594, 8.284, -2.277], [4.783, 8.284, -2.277], [0.0, 0.0, -0.32], [3.188, 11.045, -0.32], [1.594, 2.761, -0.32], [6.377, 5.522, -0.32], [4.783, 2.761, -0.32], [3.188, 5.522, -0.32], [1.594, 8.284, -0.32], [4.783, 8.284, -0.32], [4.783, 10.125, 0.32], [1.594, 10.125, 0.32], [6.377, 1.841, 0.32], [4.783, 4.602, 0.32], [3.188, 1.841, 0.32], [1.594, 4.602, 0.32], [6.377, 7.363, 0.32], [3.188, 7.363, 0.32], [4.783, 10.125, 2.277], [1.594, 10.125, 2.277], [6.377, 1.841, 2.277], [4.783, 4.602, 2.277], [3.188, 1.841, 2.277], [1.594, 4.602, 2.277], [6.377, 7.363, 2.277], [3.188, 7.363, 2.277], [0.0, 0.0, 2.917], [3.188, 11.045, 2.917], [1.594, 2.761, 2.917], [6.377, 5.522, 2.917], [4.783, 2.761, 2.917], [3.188, 5.522, 2.917], [1.594, 8.284, 2.917], [4.783, 8.284, 2.917], [-0.003, -0.0, 4.878], [3.186, 11.044, 4.878], [1.592, 2.762, 4.878], [6.375, 5.521, 4.879], [4.78, 2.761, 4.879], [3.186, 5.52, 4.879], [1.592, 8.281, 4.879], [4.78, 8.281, 4.878], [4.78, 10.123, 5.5], [1.592, 10.123, 5.5], [6.375, 1.842, 5.501], [4.781, 4.602, 5.505], [3.186, 1.842, 5.501], [1.592, 4.602, 5.504], [6.375, 7.361, 5.504], [3.186, 7.361, 5.503], [4.779, 4.603, 7.472], [6.373, 1.841, 7.467], [1.59, 10.123, 7.465], [3.183, 1.841, 7.467], [-0.005, 7.359, 7.47], [3.185, 7.358, 7.47], [1.59, 4.603, 7.471], [4.778, 10.122, 7.464], [1.59, 2.764, 8.089], [6.374, 5.52, 8.098], [4.778, 8.283, 8.084], [3.184, 5.52, 8.097], [-0.006, -0.001, 8.084], [3.185, -0.001, 8.084], [4.778, 2.762, 8.084], [1.59, 8.282, 8.082], [4.774, 2.761, 10.051], [1.585, 2.767, 10.06], [-0.01, -0.002, 10.052], [4.775, 8.282, 10.054], [6.375, 5.518, 10.074], [1.586, 8.281, 10.05], [3.179, 5.518, 10.073], [3.182, -0.001, 10.052], [4.774, 10.121, 10.705], [1.589, 4.598, 10.734], [3.18, 1.844, 10.686], [-0.006, 7.37, 10.692], [6.367, 1.843, 10.686], [3.18, 7.37, 10.691], [4.776, 4.596, 10.716], [1.586, 10.123, 10.694], [6.405, 1.695, 13.403], [3.228, 1.702, 13.404], [3.212, 7.219, 13.429], [6.377, 7.215, 13.432], [4.828, 4.564, 13.456], [1.622, 10.093, 13.406], [4.807, 10.125, 13.464], [1.631, 4.57, 13.541], [4.862, 2.779, 15.849], [1.664, 2.355, 15.882], [1.522, 8.43, 15.831], [4.725, 8.301, 15.862], [1.384, 10.925, 17.563], [1.914, 5.435, 16.59], [4.556, 11.068, 17.246], [-1.286, 5.532, 17.292], [0.936, 3.233, 18.742], [2.637, 7.966, 18.701], [4.113, 2.906, 18.849], [-0.535, 8.288, 18.788], [0.98, 5.832, 20.567], [2.841, 11.232, 20.278], [4.187, 5.656, 20.496], [-0.376, 11.329, 20.21]]}, "structure_relaxed_in_r2scan": {"lattice_angstrom": [[6.377, 0.0, 0.0], [0.0, 11.045, 0.0], [-1.059, -1.173, 37.145]], "species": ["In", "In", "In", "In", "In", "In", "In", "In", "In", "In", "In", "In", "N", "N", "N", "N", "N", "N", "N", "N", "Ga", "Ga", "Ga", "Ga", "Ga", "Ga", "Ga", "Ga", "N", "N", "N", "N", "N", "N", "N", "N", "Ga", "Ga", "Ga", "Ga", "Ga", "Ga", "Ga", "Ga", "N", "N", "N", "N", "N", "N", "N", "N", "Ga", "Ga", "Ga", "Ga", "Ga", "Ga", "Ga", "Ga", "N", "N", "N", "N", "N", "N", "N", "N", "Ga", "Ga", "Ga", "Ga", "Ga", "Ga", "Ga", "Ga", "N", "N", "N", "N", "N", "N", "N", "N", "Ga", "Ga", "Ga", "Ga", "Ga", "Ga", "Ga", "Ga", "N", "N", "N", "N", "N", "N", "N", "N", "Ga", "Ga", "Ga", "Ga", "Ga", "Ga", "Ga", "Ga", "N", "N", "N", "N", "N", "N", "N", "N", "Ga", "Ga", "Ga", "Ga", "Ga", "Ga", "Ga", "Ga", "N", "N", "N", "N", "N", "N", "N", "N", "Ga", "Ga", "Ga", "Ga", "Ga", "Ga", "Ga", "Ga", "N", "N", "N", "N", "N", "N", "N", "N", "Ga", "Ga", "Ga", "Ga", "Ga", "Ga", "Ga", "Ga", "In", "In", "In", "In", "In", "In", "In", "In", "In", "In", "In", "In", "In", "In", "In", "In", "In", "In", "In", "In", "In", "In", "In", "In"], "cartesian_positions_angstrom": [[1.591, 9.969, -15.358], [4.79, 9.736, -15.487], [3.222, 3.906, -15.36], [0.083, 3.952, -15.276], [4.789, 2.749, -12.913], [1.608, 2.718, -12.894], [3.218, -0.005, -12.905], [-0.044, 0.006, -12.914], [-0.02, 5.6, -12.859], [3.198, 5.564, -12.872], [4.783, 8.272, -12.878], [1.593, 8.256, -12.89], [4.784, 2.763, -10.691], [1.595, 2.761, -10.681], [3.187, 5.523, -10.664], [0.001, 5.526, -10.659], [3.19, 11.043, -10.685], [6.379, -0.003, -10.69], [4.784, 8.282, -10.664], [1.596, 8.282, -10.669], [4.782, 4.601, -10.054], [1.594, 4.601, -10.053], [-0.001, 1.838, -10.062], [3.191, 1.839, -10.062], [1.595, 10.123, -10.062], [4.784, 10.124, -10.056], [0.003, 7.369, -10.039], [3.188, 7.366, -10.042], [1.593, 4.599, -8.092], [4.781, 4.6, -8.093], [6.376, 1.84, -8.101], [3.188, 1.84, -8.101], [1.594, 10.126, -8.098], [-0.0, 7.364, -8.084], [4.782, 10.126, -8.095], [3.188, 7.363, -8.086], [3.187, 5.52, -7.461], [-0.001, 5.521, -7.462], [1.593, 2.759, -7.466], [4.782, 2.76, -7.464], [-0.0, -0.0, -7.465], [3.187, -0.0, -7.465], [4.782, 8.285, -7.459], [1.594, 8.286, -7.459], [-0.001, 0.002, -5.508], [3.188, 11.047, -5.508], [1.593, 2.762, -5.508], [6.376, 5.523, -5.505], [4.782, 2.762, -5.508], [3.187, 5.523, -5.505], [1.594, 8.287, -5.504], [4.782, 8.286, -5.503], [4.782, 10.127, -4.873], [1.594, 10.127, -4.873], [6.376, 1.842, -4.873], [4.782, 4.603, -4.873], [3.188, 1.842, -4.873], [1.593, 4.603, -4.873], [6.376, 7.365, -4.872], [3.188, 7.365, -4.872], [4.783, 10.125, -2.917], [1.594, 10.125, -2.917], [6.377, 1.841, -2.917], [4.783, 4.602, -2.917], [3.188, 1.841, -2.917], [1.594, 4.602, -2.917], [6.377, 7.363, -2.917], [3.188, 7.363, -2.917], [0.0, 0.0, -2.277], [3.188, 11.045, -2.277], [1.594, 2.761, -2.277], [6.377, 5.522, -2.277], [4.783, 2.761, -2.277], [3.188, 5.522, -2.277], [1.594, 8.284, -2.277], [4.783, 8.284, -2.277], [0.0, 0.0, -0.32], [3.188, 11.045, -0.32], [1.594, 2.761, -0.32], [6.377, 5.522, -0.32], [4.783, 2.761, -0.32], [3.188, 5.522, -0.32], [1.594, 8.284, -0.32], [4.783, 8.284, -0.32], [4.783, 10.125, 0.32], [1.594, 10.125, 0.32], [6.377, 1.841, 0.32], [4.783, 4.602, 0.32], [3.188, 1.841, 0.32], [1.594, 4.602, 0.32], [6.377, 7.363, 0.32], [3.188, 7.363, 0.32], [4.783, 10.125, 2.277], [1.594, 10.125, 2.277], [6.377, 1.841, 2.277], [4.783, 4.602, 2.277], [3.188, 1.841, 2.277], [1.594, 4.602, 2.277], [6.377, 7.363, 2.277], [3.188, 7.363, 2.277], [0.0, 0.0, 2.917], [3.188, 11.045, 2.917], [1.594, 2.761, 2.917], [6.377, 5.522, 2.917], [4.783, 2.761, 2.917], [3.188, 5.522, 2.917], [1.594, 8.284, 2.917], [4.783, 8.284, 2.917], [0.0, 0.005, 4.874], [3.189, 11.05, 4.874], [1.595, 2.767, 4.874], [6.378, 5.528, 4.874], [4.783, 2.767, 4.874], [3.19, 5.529, 4.874], [1.595, 8.288, 4.876], [4.784, 8.288, 4.875], [4.783, 10.13, 5.506], [1.595, 10.13, 5.506], [6.377, 1.847, 5.506], [4.784, 4.608, 5.506], [3.189, 1.846, 5.507], [1.595, 4.608, 5.505], [6.378, 7.369, 5.509], [3.19, 7.369, 5.509], [4.785, 4.61, 7.463], [6.378, 1.849, 7.464], [1.595, 10.132, 7.464], [3.189, 1.847, 7.465], [0.002, 7.37, 7.47], [3.192, 7.372, 7.469], [1.596, 4.61, 7.462], [4.782, 10.132, 7.463], [1.595, 2.771, 8.095], [6.38, 5.527, 8.099], [4.786, 8.295, 8.101], [3.191, 5.528, 8.098], [-0.001, 0.007, 8.096], [3.189, 0.006, 8.101], [4.783, 2.77, 8.096], [1.597, 8.294, 8.099], [4.781, 2.776, 10.052], [1.595, 2.778, 10.054], [-0.005, 0.012, 10.049], [4.789, 8.3, 10.066], [6.382, 5.531, 10.059], [1.6, 8.301, 10.063], [3.191, 5.534, 10.054], [3.187, 0.008, 10.06], [4.784, 10.141, 10.747], [1.6, 4.616, 10.735], [3.187, 1.855, 10.702], [0.008, 7.372, 10.701], [6.376, 1.854, 10.703], [3.194, 7.374, 10.702], [4.785, 4.614, 10.741], [1.586, 10.146, 10.732], [6.345, 1.814, 13.394], [3.199, 1.786, 13.419], [3.171, 7.282, 13.424], [6.38, 7.242, 13.438], [4.785, 4.632, 13.433], [1.541, 10.206, 13.449], [4.738, 10.19, 13.479], [1.636, 4.561, 13.476], [4.747, 2.88, 15.809], [1.552, 2.243, 15.839], [1.577, 8.405, 15.763], [4.797, 8.249, 15.802], [1.52, 10.813, 17.528], [1.696, 5.312, 16.511], [4.61, 11.016, 17.108], [-1.303, 5.412, 17.594], [1.204, 2.915, 18.783], [2.936, 7.616, 18.424], [4.364, 2.69, 18.842], [-0.308, 8.371, 18.662], [0.808, 5.806, 20.047], [3.001, 11.168, 20.139], [4.018, 5.402, 20.667], [-0.228, 11.35, 20.012]]}}, {"contact_face": "(112)", "contact_strains_percent": [3.0, -3.9], "area_angstrom2": 61.6, "formula": "Ga63In31N63", "electron_barrier_eV": 1.11, "hole_barrier_eV": 2.05, "interface_energy_J_per_m2": 1.02, "rough_electron_barrier_at_the_opposite_face_eV": 1.75, "k_mesh": [6, 2, 1], "largest_force_eV_per_angstrom": 0.069, "relaxation_settled": true, "thickest_mixed_layer_angstrom": 0.0, "contact_atoms": 31, "contact_atoms_over_3.6_angstrom_from_the_semiconductors": 17, "structure_from_the_learned_potential": {"lattice_angstrom": [[0.0, 5.523, 0.0], [-11.159, -2.761, 0.0], [0.233, 1.445, 37.073]], "species": ["In", "In", "In", "In", "In", "In", "In", "N", "N", "N", "N", "N", "N", "N", "Ga", "Ga", "Ga", "Ga", "Ga", "Ga", "Ga", "N", "N", "N", "N", "N", "N", "N", "Ga", "Ga", "Ga", "Ga", "Ga", "Ga", "Ga", "N", "N", "N", "N", "N", "N", "N", "Ga", "Ga", "Ga", "Ga", "Ga", "Ga", "Ga", "N", "N", "N", "N", "N", "N", "N", "Ga", "Ga", "Ga", "Ga", "Ga", "Ga", "Ga", "N", "N", "N", "N", "N", "N", "N", "Ga", "Ga", "Ga", "Ga", "Ga", "Ga", "Ga", "N", "N", "N", "N", "N", "N", "N", "Ga", "Ga", "Ga", "Ga", "Ga", "Ga", "Ga", "N", "N", "N", "N", "N", "N", "N", "Ga", "Ga", "Ga", "Ga", "Ga", "Ga", "Ga", "N", "N", "N", "N", "N", "N", "N", "Ga", "Ga", "Ga", "Ga", "Ga", "Ga", "Ga", "N", "Ga", "N", "Ga", "N", "N", "N", "N", "N", "Ga", "Ga", "Ga", "Ga", "Ga", "In", "In", "In", "In", "In", "In", "In", "In", "In", "In", "In", "In", "In", "In", "In", "In", "In", "In", "In", "In", "In", "In", "In", "In"], "cartesian_positions_angstrom": [[-9.534, 0.106, -12.888], [-1.558, 2.604, -12.879], [-3.317, 0.072, -12.885], [-7.891, 2.748, -12.892], [0.01, 5.486, -12.906], [-6.416, -0.012, -12.909], [-4.79, 2.776, -12.92], [-11.155, 2.76, -10.686], [-9.562, -0.0, -10.666], [-1.589, 2.76, -10.671], [-3.183, 0.002, -10.671], [-6.375, 0.001, -10.686], [-7.972, 2.765, -10.664], [-4.778, 2.765, -10.678], [-11.151, -0.922, -10.05], [-1.592, 4.601, -10.062], [-9.56, 1.843, -10.047], [-7.968, -0.92, -10.05], [-3.188, 1.846, -10.048], [-6.372, 1.844, -10.055], [-4.781, -0.92, -10.053], [0.002, 1.839, -8.097], [-1.592, 4.603, -8.104], [-9.564, 1.842, -8.094], [-7.967, -0.918, -8.095], [-3.186, 1.842, -8.096], [-4.781, -0.919, -8.099], [-6.374, 1.841, -8.099], [-1.591, 2.763, -7.462], [0.001, -0.0, -7.459], [-7.968, 2.763, -7.462], [-9.563, 0.0, -7.46], [-3.186, 0.0, -7.463], [-4.781, 2.763, -7.461], [-6.374, 0.002, -7.46], [-9.565, -0.0, -5.508], [-6.376, 0.0, -5.507], [-7.97, 2.761, -5.508], [-3.186, -0.0, -5.51], [-4.781, 2.762, -5.508], [0.001, -0.0, -5.508], [-1.593, 2.762, -5.509], [0.001, 1.841, -4.869], [-7.97, -0.92, -4.869], [-9.564, 1.841, -4.869], [-4.781, -0.92, -4.869], [-6.376, 1.842, -4.869], [-1.593, 4.602, -4.868], [-3.187, 1.841, -4.87], [0.0, 1.841, -2.917], [-7.971, -0.92, -2.917], [-9.565, 1.841, -2.917], [-4.783, -0.92, -2.917], [-6.377, 1.841, -2.917], [-1.594, 4.602, -2.917], [-3.188, 1.841, -2.917], [-9.565, 0.0, -2.277], [-6.377, 0.0, -2.277], [-7.971, 2.761, -2.277], [-3.188, 0.0, -2.277], [-4.783, 2.761, -2.277], [0.0, 0.0, -2.277], [-1.594, 2.761, -2.277], [-9.565, 0.0, -0.32], [-6.377, 0.0, -0.32], [-7.971, 2.761, -0.32], [-3.188, 0.0, -0.32], [-4.783, 2.761, -0.32], [0.0, 0.0, -0.32], [-1.594, 2.761, -0.32], [0.0, 1.841, 0.32], [-7.971, -0.92, 0.32], [-9.565, 1.841, 0.32], [-4.783, -0.92, 0.32], [-6.377, 1.841, 0.32], [-1.594, 4.602, 0.32], [-3.188, 1.841, 0.32], [0.0, 1.841, 2.277], [-7.971, -0.92, 2.277], [-9.565, 1.841, 2.277], [-4.783, -0.92, 2.277], [-6.377, 1.841, 2.277], [-1.594, 4.602, 2.277], [-3.188, 1.841, 2.277], [-9.565, 0.0, 2.917], [-6.377, 0.0, 2.917], [-7.971, 2.761, 2.917], [-3.188, 0.0, 2.917], [-4.783, 2.761, 2.917], [0.0, 0.0, 2.917], [-1.594, 2.761, 2.917], [-9.564, -0.006, 4.879], [-6.375, -0.004, 4.878], [-7.97, 2.758, 4.877], [-3.189, -0.006, 4.88], [-4.782, 2.757, 4.878], [-0.0, -0.004, 4.881], [-1.594, 2.757, 4.879], [0.002, 1.84, 5.497], [-7.967, -0.924, 5.501], [-9.561, 1.836, 5.499], [-4.785, -0.926, 5.504], [-6.375, 1.836, 5.502], [-1.596, 4.598, 5.502], [-3.191, 1.837, 5.5], [-4.78, -0.928, 7.472], [-3.188, 1.838, 7.468], [-9.564, 1.836, 7.463], [-11.158, -0.923, 7.465], [-7.967, -0.927, 7.468], [-6.374, 1.835, 7.466], [-1.593, 4.597, 7.482], [-6.374, -0.002, 8.092], [-7.966, 2.754, 8.087], [-4.785, 2.756, 8.102], [-9.56, -0.003, 8.085], [-3.197, 0.002, 8.078], [-1.595, 2.747, 8.08], [-11.147, -2.761, 8.071], [-7.973, 2.748, 10.051], [-6.385, 1.83, 10.729], [-6.369, -0.006, 10.056], [-1.59, 4.601, 10.524], [-9.567, -0.009, 10.046], [-3.184, 0.006, 10.069], [-4.783, 2.748, 10.066], [-1.597, 2.752, 10.076], [-11.157, -2.76, 10.058], [-7.964, -0.934, 10.671], [-4.792, -0.932, 10.736], [-3.202, 1.845, 10.754], [-9.553, 1.83, 10.725], [0.015, 1.841, 10.724], [-9.734, 1.83, 13.396], [-4.556, -0.953, 13.409], [-0.076, 1.853, 13.403], [-3.175, 1.821, 13.487], [-8.064, -0.763, 13.39], [-6.32, 1.943, 13.479], [0.273, 1.691, 16.299], [-1.571, 4.607, 14.091], [-6.232, -0.28, 15.773], [-2.916, 1.737, 16.435], [-8.31, 2.854, 15.795], [-1.157, 4.416, 17.04], [-4.076, 4.476, 17.771], [0.137, 0.728, 19.183], [-6.125, 2.066, 17.77], [-9.212, 0.817, 17.884], [-1.058, 3.43, 20.081], [-8.62, 2.394, 20.51], [-3.402, 1.545, 19.518], [-6.969, -0.789, 19.304], [-9.495, -0.323, 21.635], [-5.927, 1.483, 21.195], [-1.656, 0.355, 21.806], [-4.317, 4.236, 21.018]]}, "structure_relaxed_in_r2scan": {"lattice_angstrom": [[0.0, 5.523, 0.0], [-11.159, -2.761, 0.0], [0.308, 1.526, 37.053]], "species": ["In", "In", "In", "In", "In", "In", "In", "N", "N", "N", "N", "N", "N", "N", "Ga", "Ga", "Ga", "Ga", "Ga", "Ga", "Ga", "N", "N", "N", "N", "N", "N", "N", "Ga", "Ga", "Ga", "Ga", "Ga", "Ga", "Ga", "N", "N", "N", "N", "N", "N", "N", "Ga", "Ga", "Ga", "Ga", "Ga", "Ga", "Ga", "N", "N", "N", "N", "N", "N", "N", "Ga", "Ga", "Ga", "Ga", "Ga", "Ga", "Ga", "N", "N", "N", "N", "N", "N", "N", "Ga", "Ga", "Ga", "Ga", "Ga", "Ga", "Ga", "N", "N", "N", "N", "N", "N", "N", "Ga", "Ga", "Ga", "Ga", "Ga", "Ga", "Ga", "N", "N", "N", "N", "N", "N", "N", "Ga", "Ga", "Ga", "Ga", "Ga", "Ga", "Ga", "N", "N", "N", "N", "N", "N", "N", "Ga", "Ga", "Ga", "Ga", "Ga", "Ga", "Ga", "N", "Ga", "N", "Ga", "N", "N", "N", "N", "N", "Ga", "Ga", "Ga", "Ga", "Ga", "In", "In", "In", "In", "In", "In", "In", "In", "In", "In", "In", "In", "In", "In", "In", "In", "In", "In", "In", "In", "In", "In", "In", "In"], "cartesian_positions_angstrom": [[-9.538, 0.104, -12.885], [-1.548, 2.557, -12.886], [-3.362, 0.086, -12.892], [-7.886, 2.766, -12.908], [0.027, 5.461, -12.859], [-6.422, 0.016, -12.883], [-4.796, 2.806, -12.927], [-11.156, 2.757, -10.666], [-9.561, -0.001, -10.662], [-1.592, 2.757, -10.68], [-3.193, -0.0, -10.681], [-6.379, 0.002, -10.669], [-7.972, 2.766, -10.668], [-4.78, 2.767, -10.681], [-11.155, -0.918, -10.049], [-1.602, 4.598, -10.066], [-9.554, 1.84, -10.043], [-7.971, -0.923, -10.046], [-3.193, 1.843, -10.056], [-6.375, 1.848, -10.055], [-4.784, -0.922, -10.051], [-0.0, 1.84, -8.089], [-1.595, 4.602, -8.1], [-9.564, 1.841, -8.083], [-7.969, -0.919, -8.083], [-3.188, 1.841, -8.093], [-4.783, -0.92, -8.089], [-6.376, 1.841, -8.091], [-1.595, 2.762, -7.465], [-0.002, -0.002, -7.463], [-7.969, 2.762, -7.46], [-9.565, -0.001, -7.459], [-3.188, -0.0, -7.465], [-4.782, 2.761, -7.462], [-6.375, 0.002, -7.46], [-9.566, -0.001, -5.501], [-6.376, 0.001, -5.502], [-7.97, 2.761, -5.501], [-3.188, -0.0, -5.505], [-4.782, 2.761, -5.504], [-0.001, -0.0, -5.504], [-1.594, 2.762, -5.506], [-0.001, 1.84, -4.874], [-7.97, -0.92, -4.873], [-9.566, 1.841, -4.873], [-4.782, -0.92, -4.874], [-6.376, 1.841, -4.872], [-1.594, 4.602, -4.873], [-3.188, 1.84, -4.874], [0.0, 1.841, -2.917], [-7.971, -0.92, -2.917], [-9.565, 1.841, -2.917], [-4.783, -0.92, -2.917], [-6.377, 1.841, -2.917], [-1.594, 4.602, -2.917], [-3.188, 1.841, -2.917], [-9.565, 0.0, -2.277], [-6.377, 0.0, -2.277], [-7.971, 2.761, -2.277], [-3.188, 0.0, -2.277], [-4.783, 2.761, -2.277], [0.0, 0.0, -2.277], [-1.594, 2.761, -2.277], [-9.565, 0.0, -0.32], [-6.377, 0.0, -0.32], [-7.971, 2.761, -0.32], [-3.188, 0.0, -0.32], [-4.783, 2.761, -0.32], [0.0, 0.0, -0.32], [-1.594, 2.761, -0.32], [0.0, 1.841, 0.32], [-7.971, -0.92, 0.32], [-9.565, 1.841, 0.32], [-4.783, -0.92, 0.32], [-6.377, 1.841, 0.32], [-1.594, 4.602, 0.32], [-3.188, 1.841, 0.32], [0.0, 1.841, 2.277], [-7.971, -0.92, 2.277], [-9.565, 1.841, 2.277], [-4.783, -0.92, 2.277], [-6.377, 1.841, 2.277], [-1.594, 4.602, 2.277], [-3.188, 1.841, 2.277], [-9.565, 0.0, 2.917], [-6.377, 0.0, 2.917], [-7.971, 2.761, 2.917], [-3.188, 0.0, 2.917], [-4.783, 2.761, 2.917], [0.0, 0.0, 2.917], [-1.594, 2.761, 2.917], [-9.566, 0.001, 4.874], [-6.375, 0.001, 4.873], [-7.97, 2.762, 4.872], [-3.189, 0.002, 4.874], [-4.782, 2.764, 4.873], [-0.002, 0.002, 4.874], [-1.595, 2.763, 4.874], [-0.002, 1.843, 5.51], [-7.97, -0.918, 5.505], [-9.566, 1.843, 5.505], [-4.781, -0.919, 5.512], [-6.375, 1.842, 5.507], [-1.596, 4.604, 5.51], [-3.19, 1.842, 5.512], [-4.78, -0.919, 7.468], [-3.191, 1.844, 7.468], [-9.568, 1.845, 7.46], [-11.163, -0.916, 7.468], [-7.969, -0.916, 7.459], [-6.375, 1.843, 7.46], [-1.597, 4.605, 7.465], [-6.374, 0.004, 8.098], [-7.969, 2.763, 8.088], [-4.785, 2.763, 8.11], [-9.564, 0.004, 8.091], [-3.188, 0.004, 8.111], [-1.601, 2.767, 8.107], [-11.163, -2.76, 8.1], [-7.97, 2.765, 10.039], [-6.388, 1.84, 10.735], [-6.377, 0.004, 10.052], [-1.597, 4.609, 10.738], [-9.56, 0.005, 10.047], [-3.189, 0.006, 10.067], [-4.79, 2.761, 10.065], [-1.603, 2.768, 10.066], [-11.16, -2.76, 10.057], [-7.965, -0.922, 10.686], [-4.789, -0.918, 10.743], [-3.198, 1.844, 10.74], [-9.558, 1.849, 10.714], [0.002, 1.848, 10.704], [-9.616, 1.797, 13.419], [-4.605, -1.003, 13.426], [-0.062, 1.839, 13.369], [-3.173, 1.805, 13.495], [-8.019, -0.868, 13.423], [-6.316, 1.855, 13.467], [0.378, 1.666, 16.188], [-1.569, 4.594, 13.558], [-6.159, -0.264, 15.821], [-2.909, 1.676, 16.407], [-8.184, 2.756, 15.865], [-1.137, 4.403, 16.585], [-3.982, 4.405, 17.809], [0.065, 0.662, 19.008], [-6.142, 2.003, 17.902], [-9.404, 0.811, 18.037], [-1.011, 3.417, 20.045], [-8.711, 2.476, 20.68], [-3.368, 1.508, 19.522], [-6.983, -0.785, 19.238], [-9.58, -0.276, 21.66], [-5.932, 1.548, 21.178], [-1.588, 0.418, 21.833], [-4.352, 4.3, 20.983]]}}], "notes_on_the_results": {"known_limit": "This design's search didn't favour stoichiometric faces.", "notes": ["in cell 3 the thin contact has sheared, changed its structure or lost its order, as most atoms in its middle have left its crystal's sites, and the interface energy includes what that gained", "the learned potential has this contact's own cell up to 4% from r²SCAN's, so its choice of cells, and the strain energy that the interface energy rests on, are less sure"]}, "run_times": ["structure search with the learned potential PET-MAD, 3 runs (157 to 188 atoms): 797 to 906 s each on 16 vCPUs (AMD EPYC).", "r²SCAN relaxation in our DFT code, 3 runs (157 to 188 atoms): 417 to 661 s each on 16 vCPUs (AMD EPYC, Intel Xeon).", "r²SCAN single point in our DFT code (188 atoms): 1,221 s on 16 vCPUs (Intel Xeon).", "r²SCAN single point in our DFT code, 2 runs (157 to 180 atoms): 106 to 163 s each on 16 vCPUs (AMD EPYC, Intel Xeon)."]}